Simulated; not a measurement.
{"formula": "ZnCr2O4", "space_group": "Fd-3m", "property": "surface energy and band edges", "of": {"face": "(1 1 1)", "terminations": ["Cr, with Zn at 0.60 Å beneath it as cut", "Zn, with 3 O at 0.65 Å beneath it as cut"]}, "method": {"name": "r²SCAN+U (U = 1 eV on Cr) on a slab", "program": "dft"}, "notes": ["The cut breaks 10.0 Cr–O (1.99 to 2.00 Å) and 6.7 Zn–O (1.96 Å) bonds per nm², for the two new faces together.", "The slab's two sides differ, so its energy and stress are their means, and any pair of numbers is in the order of the terminations.", "With a U, the d or f electrons at a face may have several states, and no other was sought.", "The slab is bare and stoichiometric. A learned potential (PET-OMat) chose its cut.", "The remaining notes are on the crystal's structure and ground state.", "In our tests on oxides, the gap in r²SCAN with a U missed measured ones by 0.5 eV on average, and was about as often too wide as too narrow.", "r²SCAN+U can choose the wrong magnetic order, or give one to a crystal that really has none."], "caution": "Some of these results are doubtful; see the notes after them.", "values": {"mean_surface_energy_J_per_m2": null, "ionisation_energy_eV": null, "electron_affinity_eV": null}, "structure": {"origin_choice": 2, "cell": {"a": 8.33}, "sites": [["Zn", "8a", 0.125, 0.125, 0.125], ["Cr", "16d", 0.5, 0.5, 0.5], ["O", "32e", 0.2612, 0.2612, 0.2612]], "relaxed_in": "r²SCAN+U (U = 1 eV on Cr)", "starting_structure": "a measured one from the Crystallography Open Database", "slab": {"atoms": 140, "thickness_A": 24.0, "surface_cell": {"a": 5.88, "b": 10.22, "gamma": 90.0}}}, "ground_state": {"method": "r²SCAN+U", "program": "dft", "energy_above_hull_meV_per_atom": 0, "magnetic_order": "antiferromagnetic"}, "notes_on_the_results": {"notes": ["As cut, the slab has an electric field inside, from a polar cut or from charge that passes between its sides, and it wasn't relaxed. Another termination of this face needn't have one. Such a field tilts a slab's levels, and makes its energy depend on its thickness. So its figures are unreliable, and none is given as a value.", "The remaining notes are on the crystal's structure and ground state.", "In its magnetic order, a distortion strains the crystal by up to 0.3%, which is averaged out in the structure that is given."], "on_the_method": {"known_error": "None applies, since it gives no value."}}, "run_times": {"this_property": ["The learned potential PET-OMat, first guess at the structure, which DFT may not use (28 atoms): 11 s on 4 vCPUs (AMD EPYC).", "The learned potential PET-OMat, screening and relaxations of candidate slabs, 5 runs: from 77 s (at most 96 atoms, 1 face) to 5.1 min (at most 200 atoms, 4 faces) on 16 vCPUs (AMD EPYC), summing to 14 min.", "r²SCAN+U single point, 19 runs (spin-polarised): from 18 s (28 atoms, 105 k-points) to 20 min (84 atoms, 100 k-points, cell with vacuum) on 16 vCPUs (AMD EPYC), summing to 91 min.", "r²SCAN+U single point, 4 runs (28 atoms, spin-polarised): from 24 s (48 k-points) to 43 s (40 k-points) on 4 vCPUs (AMD EPYC), summing to 2.2 min.", "r²SCAN+U single point, 5 runs (spin-polarised, cell with vacuum): from 15 min (140 atoms, 60 k-points) to 44 min (196 atoms, 30 k-points) on 32 vCPUs, summing to 1.8 h.", "r²SCAN+U relaxation in a fixed cell, 6 runs (spin-polarised, cell with vacuum): from 44 s (56 atoms, 6 k-points, 5 steps) to 20 min (196 atoms, 6 k-points, 7 steps) on 16 vCPUs (AMD EPYC), summing to 41 min.", "r²SCAN+U relaxation in a fixed cell (140 atoms, 28 k-points, spin-polarised, cell with vacuum, 6 steps): 15 min on 32 vCPUs (AMD EPYC).", "r²SCAN+U single point with band energies (140 atoms, 60 k-points, bands at 22 k-points, spin-polarised, cell with vacuum): 20 min on 32 vCPUs (AMD EPYC).", "r²SCAN+U single point with band energies (28 atoms, 32 k-points, bands at 1 k-point, spin-polarised): 19 s on 4 vCPUs (AMD EPYC).", "r²SCAN+U single point with band energies, 2 runs (spin-polarised, cell with vacuum): 3.1 min (84 atoms, 12 k-points, bands at 22 k-points) and 22 min (196 atoms, 9 k-points, bands at 14 k-points) on 16 vCPUs (AMD EPYC).", "HSE06 single point, 3 runs (spin-polarised): from 37 s (28 atoms, 32 k-points) to 21 min (140 atoms, 4 k-points, cell with vacuum) on 16 vCPUs (AMD EPYC), summing to 26 min.", "HSE06 single point (84 atoms, 8 k-points, spin-polarised, cell with vacuum): 9.8 min on 32 vCPUs (AMD EPYC).", "Together these used 136 vCPU-hours.", "These runs were for 8 cuts of its faces together."]}}